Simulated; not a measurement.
{"material": "amorphous B₄₅Si₃₂N₂₃ at 2.459 g/cm³", "family": "covalent amorphous films", "design": {"base": "B", "second": "N", "second_percent": 23, "third": "Si", "third_percent": 32, "fourth": null, "fourth_percent": 0, "packing": 92}, "nominal_atomic_percent": {"B": 45.0, "N": 23.0, "Si": 32.0}, "method": "One cell of this glass, which learned potentials quenched from the melt and DFT then relaxed. One cell's values scatter about the glass's. Springs hindered gas molecules from forming while it was hot, and where there is Si they also hinder any O from bonding to C or H. The density is an input. So fast a quench leaves far more dangling bonds than a real film has, and the composition may really crystallise or unmix. VASP then calculated the cells in r²SCAN+rVV10 at one k-point, without spin. A cell counts as relaxed if no force is over 0.15 eV/Å. A learned potential proposes how the ions follow a strain or a field, and directions in which it slides are pinned. That can leave one cell's modulus a fifth too high. The moduli are Voigt's averages, an upper bound. Neighbours are counted within 0.4 Å of the sum of their covalent radii but not across four-membered rings, and their means are over the atoms other than hydrogen. The mean bond length averages each kind of bond's median, and leaves out bonds to hydrogen. The formation energy is from the elements' crystals and molecules, whose runs had their own cutoff and k-meshes, with no correction. The electrons' responses are plain r²SCAN's. The spectrum is of independent electrons on a finer mesh, with the empty bands raised by HSE06's shift. The index is at 633 nm, from ε∞ in a finite field, with that spectrum's dispersion. A defect's absorption can pull a cell's index below √ε∞.", "check_against_measurements": {"summary": "Against measurements on deposited films, at their measured densities, this method's mean error, and its root-mean-square error in a change, were: Young's modulus 15% high and 31% (9 cases, and 4 with no value); index 31% high and 76% (10 cases, and 7 with no value); dielectric constant κ 4% low and 23% (13 cases, and 1 with no value). Over amorphous materials of all sorts, they were 1% high and 2% for 50 bond lengths, and 1% high and 13% for 53 coordination numbers. The index did no better than predicting no change. No formation energy or thermal conductivity was compared.", "properties": {"Young's modulus": {"bar": "missed, with an error in a change of 31%, against a bar of 22% and 143% for predicting no change", "least_change_taken_as_resolved": "37%"}, "dielectric constant κ": {"bar": "missed, with an error in a change of 23%, against a bar of 15% and 40% for predicting no change", "least_change_taken_as_resolved": "27%"}, "mean bond length": {"bar": "missed, with an error in a change of 2.7% among films, against a bar of 2% and 22% for predicting no change", "least_change_taken_as_resolved": "4%"}, "mean coordination number": {"bar": "missed, with an error in a change of 13% (15% among films), against a bar of 10% and 69% for predicting no change", "least_change_taken_as_resolved": "17%"}}, "failed": {"refractive index": "an error in a change of 76%, against a bar of 3.5% and 18% for predicting no change"}}, "caution": "Some of these results are doubtful; see the notes after them.", "atoms_in_the_cell": {"B": 45, "N": 23, "Si": 32}, "density_g_per_cm3": 2.459, "youngs_modulus_gpa": 188.617, "mean_coordination": 4.08, "mean_bond_length_angstrom": 1.869, "formation_energy_ev_per_atom": -0.191, "pressure_gpa": -3.3, "bulk_modulus_gpa": 118.138, "shear_modulus_gpa": 76.431, "hse06_gap_between_levels_at_gamma_ev": 0.858, "failures": ["It gave no response to a field. Its ε∞ was very uneven or far too large, as a level in the gap can make it, and is left out."], "structure_from_the_learned_potential": {"cubic_cell_side_angstrom": 10.486, "positions_angstrom": {"B": [[0.403, 1.894, 0.117], [4.179, 6.577, 9.596], [8.056, 2.706, 3.425], [7.017, 2.237, 0.525], [4.284, 3.12, 2.931], [1.295, 2.564, 8.07], [2.469, 1.453, 7.335], [4.247, 2.198, 9.83], [1.629, 0.627, 0.287], [0.273, 7.148, 9.976], [2.365, 6.468, 0.767], [7.125, 1.492, 4.304], [7.349, 0.859, 10.096], [8.885, 1.413, 4.32], [4.537, 7.439, 1.474], [5.31, 2.136, 8.388], [9.003, 8.492, 5.991], [4.634, 0.695, 0.4], [6.282, 0.618, 1.038], [7.82, 10.26, 4.599], [1.376, 2.662, 6.428], [3.029, 2.54, 5.97], [0.084, 0.591, 1.233], [8.821, 8.026, 0.77], [7.136, 5.125, 9.965], [7.594, 3.132, 1.789], [0.216, 7.013, 2.063], [5.774, 6.425, 6.066], [10.335, 2.213, 8.935], [3.79, 1.473, 2.997], [2.631, 3.701, 7.34], [2.115, 5.709, 6.017], [5.87, 10.295, 10.043], [4.678, 0.654, 9.175], [8.996, 3.835, 2.556], [9.43, 8.586, 8.659], [6.373, 0.692, 8.568], [8.407, 4.675, 3.957], [3.959, 2.528, 7.426], [7.038, 2.269, 8.986], [1.481, 10.253, 4.464], [2.834, 2.609, 8.691], [8.883, 8.306, 3.396], [0.267, 7.05, 7.343], [7.056, 6.863, 7.988]], "N": [[5.567, 6.631, 4.642], [4.927, 7.381, 0.035], [9.459, 7.768, 2.101], [9.422, 7.907, 4.703], [9.532, 9.993, 8.77], [6.731, 8.271, 8.22], [8.036, 9.587, 5.953], [2.715, 5.247, 7.346], [5.328, 8.249, 2.412], [0.804, 6.763, 8.664], [9.533, 7.852, 9.977], [0.886, 6.468, 6.12], [7.823, 9.317, 3.396], [7.457, 8.389, 0.736], [0.936, 6.802, 0.773], [0.773, 6.418, 3.273], [9.618, 7.973, 7.282], [2.951, 5.952, 10.032], [7.227, 6.127, 9.133], [2.853, 5.323, 4.799], [9.258, 5.11, 5.084], [7.071, 6.207, 6.671], [3.257, 6.739, 1.923]], "Si": [[2.37, 5.731, 3.136], [0.001, 0.62, 3.337], [4.775, 9.71, 5.801], [10.304, 0.57, 7.634], [9.829, 2.158, 5.978], [0.151, 3.901, 9.943], [6.626, 3.375, 5.12], [8.091, 4.774, 6.38], [3.128, 0.187, 1.587], [2.833, 10.391, 8.878], [1.784, 5.39, 8.892], [0.214, 2.709, 2.18], [6.734, 9.731, 7.158], [3.993, 3.844, 4.767], [6.278, 8.391, 9.927], [1.558, 10.018, 6.454], [8.673, 3.039, 7.948], [3.273, 0.787, 4.749], [2.65, 9.114, 3.381], [6.738, 9.285, 2.037], [9.258, 0.479, 10.203], [3.239, 8.654, 7.287], [4.196, 6.492, 7.527], [2.457, 2.484, 0.208], [5.753, 4.106, 1.972], [4.746, 8.12, 4.083], [10.327, 6.443, 4.751], [8.661, 4.5, 0.686], [5.766, 1.501, 2.801], [5.73, 3.571, 10.095], [2.46, 3.561, 2.203], [6.531, 5.5, 3.645]]}}, "structure_relaxed_by_dft": {"cubic_cell_side_angstrom": 10.486, "positions_angstrom": {"B": [[0.373, 1.86, 0.157], [4.211, 6.562, 9.614], [7.996, 2.604, 3.374], [7.129, 2.407, 0.3], [4.335, 3.15, 2.997], [1.261, 2.502, 8.097], [2.453, 1.389, 7.302], [4.241, 2.22, 9.866], [1.625, 0.62, 0.295], [0.311, 7.115, 9.989], [2.404, 6.445, 0.78], [7.045, 1.57, 4.354], [7.37, 0.928, 10.064], [8.817, 1.375, 4.307], [4.581, 7.444, 1.484], [5.273, 2.147, 8.387], [9.033, 8.463, 6.005], [4.668, 0.752, 0.465], [6.337, 0.674, 1.077], [7.93, 10.227, 4.599], [1.333, 2.602, 6.441], [2.994, 2.525, 5.984], [0.055, 0.522, 1.234], [8.87, 8.011, 0.772], [7.158, 5.109, 9.896], [7.317, 3.213, 1.868], [0.252, 6.982, 2.076], [5.765, 6.469, 6.098], [10.283, 2.128, 8.92], [3.558, 1.68, 2.926], [2.61, 3.651, 7.302], [2.152, 5.699, 6.047], [5.89, 10.352, 10.094], [4.674, 0.671, 9.216], [8.864, 3.827, 2.563], [9.428, 8.526, 8.664], [6.38, 0.689, 8.582], [8.427, 4.867, 3.849], [3.933, 2.46, 7.405], [7.015, 2.3, 8.894], [1.449, 10.229, 4.479], [2.824, 2.549, 8.682], [8.924, 8.282, 3.398], [0.286, 7.016, 7.355], [7.086, 6.883, 8.006]], "N": [[5.562, 6.697, 4.675], [4.944, 7.394, 0.048], [9.493, 7.727, 2.109], [9.48, 7.915, 4.708], [9.458, 9.935, 8.732], [6.681, 8.281, 8.213], [8.073, 9.574, 5.967], [2.736, 5.2, 7.36], [5.366, 8.282, 2.412], [0.845, 6.747, 8.672], [9.588, 7.833, 9.991], [0.915, 6.429, 6.14], [7.858, 9.29, 3.405], [7.513, 8.409, 0.718], [0.972, 6.745, 0.789], [0.832, 6.394, 3.292], [9.621, 7.91, 7.293], [2.994, 5.909, 10.06], [7.351, 6.161, 9.145], [2.925, 5.317, 4.845], [9.232, 5.161, 5.037], [7.065, 6.239, 6.676], [3.298, 6.716, 1.941]], "Si": [[2.437, 5.71, 3.188], [10.46, 0.566, 3.325], [4.806, 9.818, 5.748], [10.21, 0.505, 7.586], [9.798, 2.105, 5.957], [0.234, 3.796, 9.919], [6.54, 3.413, 5.248], [8.106, 4.833, 6.389], [3.117, 0.195, 1.606], [2.868, 10.37, 8.846], [1.815, 5.377, 8.911], [0.112, 2.62, 2.34], [6.741, 9.749, 7.17], [4.093, 3.846, 4.862], [6.287, 8.439, 9.938], [1.497, 9.963, 6.479], [8.657, 3.003, 7.842], [3.175, 0.879, 4.676], [2.648, 9.092, 3.414], [6.803, 9.316, 2.024], [9.251, 0.448, 10.158], [3.259, 8.67, 7.226], [4.214, 6.528, 7.551], [2.406, 2.521, 0.178], [5.582, 4.345, 1.968], [4.785, 8.182, 4.077], [10.368, 6.441, 4.762], [8.545, 4.096, 0.519], [5.927, 1.823, 2.688], [5.688, 3.623, 10.027], [2.42, 3.477, 2.246], [6.509, 5.567, 3.672]]}}, "notes_on_the_results": {"known_limit": "A later test found that the cells of amorphous B₄₅Si₃₂N₂₃ at 2.459 g/cm³ (a packing of 92) have partly unmixed. On average, N is 44% of the atoms in a cell's richer half and 2% in the other, where a random mix would give about 30% and 16%. The means over the cells may therefore depend on their size, and needn't be a uniform film's. "}, "run_times": ["melt and quenches on learned NEPs in LAMMPS, and an anneal on PET-MAD-S 1.6, 6 runs (100 atoms): 3,768 to 6,549 s each on 4 vCPUs (AMD EPYC).", "r²SCAN+rVV10 relaxation in VASP, 6 runs (100 atoms): 401 to 1,263 s each on 16 vCPUs (AMD EPYC, Intel Xeon).", "r²SCAN response to a field in VASP, 4 runs (100 atoms): 969 to 2,543 s each on 16 vCPUs (AMD EPYC, Intel Xeon).", "r²SCAN+rVV10 force constants in VASP, 4 runs (100 atoms): 301 to 694 s each on 16 vCPUs (AMD EPYC, Intel Xeon).", "r²SCAN+rVV10 elastic constants in VASP, 6 runs (100 atoms): 505 to 1,773 s each on 16 vCPUs (AMD EPYC, Intel Xeon).", "HSE06 levels in VASP, 4 runs (100 atoms): 54 to 96 s each on 16 vCPUs (AMD EPYC, Intel Xeon).", "r²SCAN optical spectrum in VASP, 4 runs (100 atoms): 251 to 494 s each on 16 vCPUs (AMD EPYC, Intel Xeon)."]}